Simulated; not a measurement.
{"material": "amorphous Al₂Hf₂O₇ on GaAs", "family": "amorphous insulators on silicon, germanium and other cubic channels", "design": {"channel": "GaAs", "host": "Hf", "guest": "Al", "share": 0.5, "nitrogen": 0}, "what": "one cell of amorphous Al₂Hf₂O₇", "formula": "Al20Hf20O70", "method": "Quenched from the melt with the learned potential PET-MAD, which also gave the vibrations, and relaxed with its cell in r²SCAN (our DFT code). The gap with vibrations is from one snapshot, so its difference from the gap at rest is noisy. A gap is at Γ. It passes over one filled level for every 20 anions, and up to as many empty ones that are spread over fewer than ten atoms. The optical permittivity is from r²SCAN in VASP.", "check_against_measurements": {"summary": "This method failed its check, against internal photoemission from one group on 12 channels and photoemission from seven groups on silicon. Between channels, a change in the insulator's conduction edge over the channel's valence edge was 0.68 eV off (root mean square), where 0.5 was allowed and predicting no change gives 0.70. A change of insulator was 0.69 eV off for electrons, against 0.64, and 0.87 for holes, against 0.92. Without silica, both were about twice as far off as predicting no change. Against internal photoemission, the conduction edges of insulators other than silica lay 0.5 eV too low on silicon, on average, and 0.5 eV too high on germanium. Barriers for holes were 0.7 eV too high on average, and Al₂O₃'s and HfO₂'s on silicon 0.9 to 2.3 eV too high. Nine of the alloy channels weren't compared, SiGe among them. The channel's gap, which the barrier for electrons subtracts, is unchecked, as are the density, the permittivity and the bonds.", "properties": {}}, "caveats": ["By our own rule, a cell is partly crystallised if its cations' strongest Bragg peak is over half a perfect crystal's. Glassy ones have 0.15 to 0.4 of it, and some lie between.", "The hybrid's gaps of these glasses can miss those of real films by about 2 eV either way. Silica's is 9.9 eV against a measured 8.9 (Afanas'ev and Stesmans, 2000)."], "quench_ps": 13.8, "partly_crystallised": false, "density_g_cm3": 6.605, "optical_permittivity_zz": 3.562, "gap_ev": {"r2scan": 4.712, "hse06": 5.762, "dielectric_dependent_pbe0": 6.805, "dielectric_dependent_pbe0_with_vibrations": 6.727}, "cations": {"Al": {"anions_around": 4.6, "median_bond_angstrom": 1.808}, "Hf": {"anions_around": 6.6, "median_bond_angstrom": 2.128}}, "largest_force_left_ev_angstrom": 0.027, "structure_from_learned_potential": {"lattice_angstrom": [[10.969, 0.0, 0.0], [0.0, 10.969, 0.0], [0.0, 0.0, 10.969]], "sites_fractional": [["O", 0.7333, 0.0689, 0.5958], ["O", 0.1967, 0.3906, 0.5133], ["O", 0.6521, 0.5876, 0.9944], ["O", 0.3392, 0.4156, 0.8279], ["O", 0.7647, 0.4829, 0.4072], ["Al", 0.8196, 0.0378, 0.1985], ["O", 0.9248, 0.3694, 0.2627], ["O", 0.1515, 0.3417, 0.2653], ["O", 0.6757, 0.3422, 0.1348], ["Hf", 0.7596, 0.6913, 0.4604], ["O", 0.778, 0.2688, 0.4911], ["Al", 0.0032, 0.8765, 0.5022], ["O", 0.9471, 0.9695, 0.6215], ["O", 0.0989, 0.3746, 0.765], ["Al", 0.164, 0.6685, 0.1069], ["O", 0.5368, 0.0443, 0.3837], ["Al", 0.573, 0.4523, 0.0598], ["Hf", 0.0218, 0.2868, 0.1284], ["Al", 0.4526, 0.0719, 0.9956], ["Hf", 0.3657, 0.3648, 0.4787], ["Al", 0.0525, 0.5765, 0.55], ["O", 0.4783, 0.087, 0.1586], ["O", 0.2531, 0.5694, 0.0053], ["Al", 0.0926, 0.2955, 0.6023], ["O", 0.6015, 0.36, 0.9145], ["O", 0.0302, 0.2406, 0.4404], ["O", 0.8345, 0.9655, 0.8917], ["O", 0.9274, 0.3914, 0.9888], ["O", 0.8566, 0.4587, 0.7594], ["O", 0.9713, 0.2012, 0.6629], ["O", 0.0308, 0.0089, 0.414], ["Al", 0.6453, 0.6961, 0.8633], ["O", 0.1642, 0.0802, 0.7969], ["O", 0.3743, 0.4604, 0.3225], ["O", 0.5406, 0.5664, 0.1803], ["O", 0.3862, 0.1787, 0.8895], ["Hf", 0.8917, 0.1153, 0.5039], ["Hf", 0.98, 0.0526, 0.7855], ["Hf", 0.266, 0.4503, 0.165], ["O", 0.5039, 0.8007, 0.2331], ["Hf", 0.9407, 0.8252, 0.9468], ["O", 0.1289, 0.7817, 0.5043], ["O", 0.4316, 0.2592, 0.629], ["O", 0.4497, 0.4924, 0.5895], ["O", 0.6925, 0.9421, 0.1859], ["Hf", 0.7285, 0.2319, 0.9776], ["O", 0.3372, 0.2137, 0.3616], ["Al", 0.9505, 0.3458, 0.8255], ["Hf", 0.2809, 0.7536, 0.6216], ["O", 0.9792, 0.4277, 0.5455], ["O", 0.6821, 0.8347, 0.5221], ["O", 0.623, 0.8523, 0.7717], ["O", 0.8672, 0.2088, 0.8593], ["Hf", 0.7499, 0.3253, 0.3115], ["Al", 0.3257, 0.312, 0.9515], ["O", 0.6139, 0.0821, 0.9453], ["Hf", 0.6011, 0.1724, 0.549], ["Hf", 0.5126, 0.4099, 0.7539], ["Al", 0.5441, 0.6248, 0.6025], ["O", 0.2816, 0.9239, 0.6876], ["O", 0.0743, 0.5308, 0.1312], ["O", 0.0683, 0.1268, 0.1989], ["Hf", 0.109, 0.9492, 0.1533], ["Hf", 0.3242, 0.1066, 0.6957], ["O", 0.0183, 0.601, 0.8774], ["Hf", 0.211, 0.8991, 0.869], ["O", 0.0365, 0.8542, 0.7985], ["O", 0.8479, 0.1682, 0.102], ["O", 0.5669, 0.2789, 0.3794], ["Hf", 0.79, 0.4264, 0.5846], ["Al", 0.8961, 0.6163, 0.7589], ["O", 0.6364, 0.8161, 0.9851], ["O", 0.3551, 0.9511, 0.9662], ["Al", 0.1731, 0.6963, 0.362], ["O", 0.1343, 0.7995, 0.0218], ["O", 0.8071, 0.1271, 0.3301], ["O", 0.0586, 0.9973, 0.9768], ["Al", 0.6764, 0.9406, 0.8917], ["Al", 0.5741, 0.891, 0.625], ["Hf", 0.1997, 0.5445, 0.8279], ["Al", 0.0461, 0.3992, 0.3825], ["Al", 0.9581, 0.5477, 0.0238], ["Al", 0.475, 0.168, 0.3012], ["O", 0.2376, 0.9859, 0.2733], ["O", 0.7678, 0.6954, 0.267], ["O", 0.4152, 0.3793, 0.0725], ["O", 0.925, 0.6565, 0.6057], ["Al", 0.9155, 0.7641, 0.2403], ["O", 0.9003, 0.6895, 0.0799], ["O", 0.1873, 0.3177, 0.0339], ["Hf", 0.6459, 0.7159, 0.1362], ["O", 0.0783, 0.5661, 0.391], ["O", 0.1758, 0.5938, 0.6492], ["O", 0.3154, 0.6904, 0.4431], ["O", 0.573, 0.6395, 0.4374], ["Al", 0.5499, 0.9552, 0.2508], ["O", 0.5494, 0.5922, 0.7752], ["O", 0.907, 0.7959, 0.4028], ["O", 0.2681, 0.6393, 0.2254], ["O", 0.0848, 0.7678, 0.2404], ["Hf", 0.442, 0.6399, 0.3198], ["O", 0.7044, 0.5884, 0.6139], ["O", 0.9224, 0.9134, 0.1635], ["Hf", 0.1683, 0.1307, 0.3669], ["O", 0.4944, 0.0348, 0.6349], ["O", 0.8103, 0.7147, 0.8458], ["O", 0.4641, 0.7661, 0.6162], ["O", 0.2104, 0.1616, 0.5676], ["O", 0.2649, 0.7226, 0.8098], ["O", 0.6495, 0.325, 0.6636]]}, "structure_after_r2scan": {"lattice_angstrom": [[11.028, -0.265, -0.109], [-0.265, 10.789, -0.17], [-0.109, -0.17, 11.059]], "sites_fractional": [["O", 0.7181, 0.0608, 0.5912], ["O", 0.1981, 0.3841, 0.5017], ["O", 0.6493, 0.592, 0.9991], ["O", 0.3399, 0.416, 0.8299], ["O", 0.7689, 0.4838, 0.4025], ["Al", 0.8204, 0.0339, 0.1944], ["O", 0.9274, 0.3631, 0.2699], ["O", 0.151, 0.3403, 0.2645], ["O", 0.6736, 0.3508, 0.1389], ["Hf", 0.7515, 0.6871, 0.4508], ["O", 0.7764, 0.2655, 0.4916], ["Al", 0.0025, 0.87, 0.5077], ["O", 0.9395, 0.964, 0.623], ["O", 0.1042, 0.3724, 0.7597], ["Al", 0.1615, 0.6644, 0.1068], ["O", 0.5342, 0.054, 0.3805], ["Al", 0.5689, 0.4552, 0.0623], ["Hf", 0.0174, 0.2859, 0.1291], ["Al", 0.464, 0.0813, 0.9905], ["Hf", 0.3685, 0.3726, 0.4754], ["Al", 0.056, 0.5898, 0.5497], ["O", 0.4835, 0.0958, 0.1563], ["O", 0.253, 0.5686, 0.0076], ["Al", 0.0959, 0.2951, 0.5977], ["O", 0.6017, 0.3628, 0.915], ["O", 0.024, 0.2355, 0.4431], ["O", 0.8433, 0.9613, 0.9039], ["O", 0.8978, 0.3855, 0.004], ["O", 0.8607, 0.4471, 0.7575], ["O", 0.9672, 0.2038, 0.6638], ["O", 0.0267, 0.0022, 0.4197], ["Al", 0.6538, 0.6948, 0.8661], ["O", 0.1649, 0.0798, 0.7984], ["O", 0.371, 0.465, 0.3218], ["O", 0.5237, 0.576, 0.1734], ["O", 0.3914, 0.1813, 0.8822], ["Hf", 0.8835, 0.107, 0.5027], ["Hf", 0.9825, 0.043, 0.7906], ["Hf", 0.2663, 0.4485, 0.1623], ["O", 0.4947, 0.8098, 0.2327], ["Hf", 0.9437, 0.8206, 0.9542], ["O", 0.1231, 0.7712, 0.515], ["O", 0.4296, 0.2618, 0.6232], ["O", 0.4422, 0.4993, 0.5978], ["O", 0.6865, 0.9397, 0.1809], ["Hf", 0.7431, 0.2566, 0.9804], ["O", 0.3362, 0.2132, 0.3637], ["Al", 0.9524, 0.3219, 0.7882], ["Hf", 0.2919, 0.7529, 0.625], ["O", 0.9843, 0.4292, 0.5455], ["O", 0.6826, 0.8348, 0.51], ["O", 0.6456, 0.8619, 0.7641], ["O", 0.879, 0.1986, 0.8641], ["Hf", 0.7527, 0.3205, 0.3098], ["Al", 0.3196, 0.3083, 0.9476], ["O", 0.6226, 0.0909, 0.9445], ["Hf", 0.5945, 0.1768, 0.5453], ["Hf", 0.5122, 0.4089, 0.7551], ["Al", 0.5472, 0.63, 0.6057], ["O", 0.2794, 0.9235, 0.691], ["O", 0.0729, 0.5175, 0.1253], ["O", 0.0581, 0.1247, 0.2054], ["Hf", 0.1077, 0.95, 0.1578], ["Hf", 0.3242, 0.1081, 0.695], ["O", 0.0223, 0.5917, 0.8827], ["Hf", 0.2139, 0.8992, 0.8734], ["O", 0.0343, 0.8487, 0.8036], ["O", 0.8412, 0.1695, 0.1068], ["O", 0.5653, 0.2899, 0.3808], ["Hf", 0.7933, 0.4333, 0.5798], ["Al", 0.9054, 0.6094, 0.7651], ["O", 0.6358, 0.8197, 0.9773], ["O", 0.3615, 0.9563, 0.9657], ["Al", 0.1719, 0.6997, 0.3618], ["O", 0.1369, 0.7977, 0.0251], ["O", 0.8058, 0.1174, 0.3308], ["O", 0.0677, 0.9975, 0.9821], ["Al", 0.684, 0.9487, 0.8934], ["Al", 0.5968, 0.9088, 0.6218], ["Hf", 0.2031, 0.5435, 0.8289], ["Al", 0.0517, 0.3972, 0.3866], ["Al", 0.953, 0.5388, 0.0232], ["Al", 0.4706, 0.1758, 0.2994], ["O", 0.2348, 0.9909, 0.2793], ["O", 0.7578, 0.6985, 0.2578], ["O", 0.4122, 0.3747, 0.0713], ["O", 0.9258, 0.6484, 0.6144], ["Al", 0.9136, 0.7567, 0.2389], ["O", 0.907, 0.6816, 0.0829], ["O", 0.1828, 0.309, 0.0303], ["Hf", 0.6338, 0.7294, 0.1332], ["O", 0.0816, 0.5647, 0.3923], ["O", 0.1827, 0.5894, 0.6489], ["O", 0.3158, 0.7113, 0.4399], ["O", 0.5648, 0.631, 0.4372], ["Al", 0.5485, 0.9656, 0.2468], ["O", 0.5569, 0.5939, 0.7745], ["O", 0.9106, 0.7797, 0.4025], ["O", 0.2623, 0.6393, 0.2277], ["O", 0.0832, 0.7665, 0.2417], ["Hf", 0.4374, 0.6506, 0.3191], ["O", 0.7035, 0.5903, 0.6077], ["O", 0.9191, 0.9076, 0.1629], ["Hf", 0.1635, 0.1339, 0.3726], ["O", 0.4918, 0.0382, 0.6336], ["O", 0.8163, 0.7031, 0.8515], ["O", 0.4733, 0.7724, 0.6207], ["O", 0.2041, 0.159, 0.5709], ["O", 0.2696, 0.725, 0.8138], ["O", 0.6477, 0.3339, 0.6584]]}, "run_times": ["r²SCAN and HSE06 on the channel's crystal in our DFT code (8 atoms): 46 s on 16 vCPUs (Intel Xeon).", "melt, quench and vibrations of the glass with PET-MAD, 6 runs (110 atoms): 1,183 to 3,055 s each on 4 vCPUs (AMD EPYC, Intel Xeon).", "r²SCAN relaxation of the glass in our DFT code, 6 runs (110 atoms): 103 to 421 s each on 16 vCPUs (AMD EPYC, Intel Xeon).", "levels of the glass in our DFT code, once with HSE06 and twice with dielectric-dependent PBE0, 6 runs (110 atoms): 289 to 497 s each on 16 vCPUs (AMD EPYC).", "melt and quench of the insulator on the channel with PET-MAD, 10 runs (243 atoms): 482 to 1,352 s each on 16 vCPUs (AMD EPYC, Intel Xeon).", "r²SCAN relaxation of the stack in our DFT code, 10 runs (243 atoms): 328 to 723 s each on 16 vCPUs (AMD EPYC, Intel Xeon)."]}